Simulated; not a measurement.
{"series": "Responses to fields and strains: Al0.67Sc0.33N with 4 X on cation sites, in a cell of 48 formula units, stress-free", "what_changes": "the element X", "about": "These values are gathered from the members' own records, and the series may have further members that aren't given here. A pair of members is compared in the methods that have both. The methods disagree on it if two put it in opposite orders, each by more than any stated margin, and it's otherwise too close to tell if one is within that margin. Signs are counted likewise. A percentage is null where the mean size is within the margin. Agreement between methods doesn't show that they're right.", "quantities": [{"quantity": "the wurtzite phase's static permittivity along c", "methods_and_checks": ["DFT, for one domain at 0 K, from structures that the learned potential PET-MAD proposed. Each functional has its own relaxations. Against measurements, the static permittivity of stress-free cells in r²SCAN+rVV10 had errors of −35 to +15% (9 values) in AlN and its alloys."], "members": [{"member": "B", "r²SCAN+rVV10": 16.86, "r²SCAN": 16.48, "PBEsol": 18.36, "LDA": 18.36, "HSE06": 16.04}, {"member": "Y", "r²SCAN+rVV10": 13.94, "r²SCAN": 13.94, "PBEsol": 15.07, "LDA": 14.86, "HSE06": 13.78}, {"member": "La", "r²SCAN+rVV10": 15.11, "r²SCAN": 15.14, "PBEsol": 16.21, "LDA": 16.01, "HSE06": 14.72}, {"member": "Lu", "r²SCAN+rVV10": 13.67, "r²SCAN": 13.63, "PBEsol": 14.79, "LDA": 14.68, "HSE06": 13.5}, {"member": "Gd", "r²SCAN+rVV10": 13.92, "r²SCAN": 13.93, "PBEsol": 14.98, "LDA": 14.77, "HSE06": 13.73}, {"member": "In", "r²SCAN+rVV10": 13.0, "r²SCAN": 12.99, "PBEsol": 13.9, "LDA": 13.71, "HSE06": 12.76}, {"member": "Ga", "r²SCAN+rVV10": 13.07, "r²SCAN": 13.04, "PBEsol": 14.0, "LDA": 13.84, "HSE06": 12.86}], "agreement": {"margin": 0.05, "all methods": {"on_each_member's_sign": {"agree": 7, "disagree": 0}, "on_each_pair's_order": {"agree": 19, "disagree": 0, "too_close_to_tell": 2}}, "r²SCAN against r²SCAN+rVV10": {"on_each_member's_sign": {"agree": 7, "disagree": 0}, "on_each_pair's_order": {"agree": 19, "disagree": 0, "too_close_to_tell": 2}, "mean_difference": -0.06, "mean_absolute_difference_as_percent_of_the_mean_size": 0.5, "mean_absolute_difference_in_changes_between_members_as_percent_of_their_mean_size": 8.5}, "PBEsol against r²SCAN+rVV10": {"on_each_member's_sign": {"agree": 7, "disagree": 0}, "on_each_pair's_order": {"agree": 20, "disagree": 0, "too_close_to_tell": 1}, "mean_difference": 1.11, "mean_absolute_difference_as_percent_of_the_mean_size": 7.8, "mean_absolute_difference_in_changes_between_members_as_percent_of_their_mean_size": 14.2}, "LDA against r²SCAN+rVV10": {"on_each_member's_sign": {"agree": 7, "disagree": 0}, "on_each_pair's_order": {"agree": 20, "disagree": 0, "too_close_to_tell": 1}, "mean_difference": 0.951, "mean_absolute_difference_as_percent_of_the_mean_size": 6.7, "mean_absolute_difference_in_changes_between_members_as_percent_of_their_mean_size": 18.3}, "HSE06 against r²SCAN+rVV10": {"on_each_member's_sign": {"agree": 7, "disagree": 0}, "on_each_pair's_order": {"agree": 20, "disagree": 0, "too_close_to_tell": 1}, "mean_difference": -0.311, "mean_absolute_difference_as_percent_of_the_mean_size": 2.2, "mean_absolute_difference_in_changes_between_members_as_percent_of_their_mean_size": 15.5}}}, {"quantity": "the wurtzite phase's e33, in C/m²", "methods_and_checks": ["DFT, for one domain at 0 K, from structures that the learned potential PET-MAD proposed. Each functional has its own relaxations. Against measurements, the constants e of stress-free cells in r²SCAN+rVV10 had errors of −13 to +24% (14 values) in AlN and its alloys."], "members": [{"member": "B", "r²SCAN+rVV10": 2.15, "r²SCAN": 2.04, "PBEsol": 2.34, "LDA": 2.56, "HSE06": 2.17}, {"member": "Y", "r²SCAN+rVV10": 2.6, "r²SCAN": 2.5, "PBEsol": 2.79, "LDA": 2.93, "HSE06": 2.62}, {"member": "La", "r²SCAN+rVV10": 2.4, "r²SCAN": 2.32, "PBEsol": 2.55, "LDA": 2.65, "HSE06": 2.38}, {"member": "Lu", "r²SCAN+rVV10": 2.66, "r²SCAN": 2.54, "PBEsol": 2.86, "LDA": 3.04, "HSE06": 2.65}, {"member": "Gd", "r²SCAN+rVV10": 2.5, "r²SCAN": 2.41, "PBEsol": 2.67, "LDA": 2.8, "HSE06": 2.5}, {"member": "In", "r²SCAN+rVV10": 2.35, "r²SCAN": 2.25, "PBEsol": 2.45, "LDA": 2.61, "HSE06": 2.33}, {"member": "Ga", "r²SCAN+rVV10": 2.46, "r²SCAN": 2.35, "PBEsol": 2.58, "LDA": 2.76, "HSE06": 2.44}], "agreement": {"margin": 0.015, "all methods": {"on_each_member's_sign": {"agree": 7, "disagree": 0}, "on_each_pair's_order": {"agree": 21, "disagree": 0}}, "r²SCAN against r²SCAN+rVV10": {"on_each_member's_sign": {"agree": 7, "disagree": 0}, "on_each_pair's_order": {"agree": 21, "disagree": 0}, "mean_difference": -0.101, "mean_absolute_difference_as_percent_of_the_mean_size": 4.1, "mean_absolute_difference_in_changes_between_members_as_percent_of_their_mean_size": 8.0}, "PBEsol against r²SCAN+rVV10": {"on_each_member's_sign": {"agree": 7, "disagree": 0}, "on_each_pair's_order": {"agree": 21, "disagree": 0}, "mean_difference": 0.16, "mean_absolute_difference_as_percent_of_the_mean_size": 6.5, "mean_absolute_difference_in_changes_between_members_as_percent_of_their_mean_size": 22.5}, "LDA against r²SCAN+rVV10": {"on_each_member's_sign": {"agree": 7, "disagree": 0}, "on_each_pair's_order": {"agree": 21, "disagree": 0}, "mean_difference": 0.319, "mean_absolute_difference_as_percent_of_the_mean_size": 13.0, "mean_absolute_difference_in_changes_between_members_as_percent_of_their_mean_size": 35.2}, "HSE06 against r²SCAN+rVV10": {"on_each_member's_sign": {"agree": 7, "disagree": 0}, "on_each_pair's_order": {"agree": 21, "disagree": 0}, "mean_difference": -0.00429, "mean_absolute_difference_as_percent_of_the_mean_size": 0.6, "mean_absolute_difference_in_changes_between_members_as_percent_of_their_mean_size": 10.3}}}, {"quantity": "the wurtzite phase's d33 with its plane clamped, in pm/V", "methods_and_checks": ["DFT, for one domain at 0 K, from structures that the learned potential PET-MAD proposed. Each functional has its own relaxations. Against measurements, the constants d of stress-free cells in r²SCAN+rVV10 had errors of −22 to +28% (9 values) in AlN and its alloys."], "members": [{"member": "B", "r²SCAN+rVV10": 10.96, "r²SCAN": 10.37, "PBEsol": 13.7, "LDA": 14.46, "HSE06": 11.23}, {"member": "Y", "r²SCAN+rVV10": 13.34, "r²SCAN": 12.72, "PBEsol": 16.28, "LDA": 16.65, "HSE06": 13.58}, {"member": "La", "r²SCAN+rVV10": 11.23, "r²SCAN": 10.92, "PBEsol": 13.16, "LDA": 13.09, "HSE06": 11.29}, {"member": "Lu", "r²SCAN+rVV10": 14.03, "r²SCAN": 13.17, "PBEsol": 17.25, "LDA": 18.19, "HSE06": 14.01}, {"member": "Gd", "r²SCAN+rVV10": 12.39, "r²SCAN": 11.85, "PBEsol": 14.9, "LDA": 15.18, "HSE06": 12.51}, {"member": "In", "r²SCAN+rVV10": 11.15, "r²SCAN": 10.51, "PBEsol": 12.77, "LDA": 13.37, "HSE06": 11.01}, {"member": "Ga", "r²SCAN+rVV10": 11.63, "r²SCAN": 10.91, "PBEsol": 13.62, "LDA": 14.38, "HSE06": 11.57}], "agreement": {"margin": 0.05, "all methods": {"on_each_member's_sign": {"agree": 7, "disagree": 0}, "on_each_pair's_order": {"agree": 16, "disagree": 4, "too_close_to_tell": 1}}, "r²SCAN against r²SCAN+rVV10": {"on_each_member's_sign": {"agree": 7, "disagree": 0}, "on_each_pair's_order": {"agree": 20, "disagree": 0, "too_close_to_tell": 1}, "mean_difference": -0.611, "mean_absolute_difference_as_percent_of_the_mean_size": 5.1, "mean_absolute_difference_in_changes_between_members_as_percent_of_their_mean_size": 14.0}, "PBEsol against r²SCAN+rVV10": {"on_each_member's_sign": {"agree": 7, "disagree": 0}, "on_each_pair's_order": {"agree": 18, "disagree": 3}, "mean_difference": 2.42, "mean_absolute_difference_as_percent_of_the_mean_size": 20.0, "mean_absolute_difference_in_changes_between_members_as_percent_of_their_mean_size": 51.3}, "LDA against r²SCAN+rVV10": {"on_each_member's_sign": {"agree": 7, "disagree": 0}, "on_each_pair's_order": {"agree": 17, "disagree": 4}, "mean_difference": 2.94, "mean_absolute_difference_as_percent_of_the_mean_size": 24.3, "mean_absolute_difference_in_changes_between_members_as_percent_of_their_mean_size": 67.9}, "HSE06 against r²SCAN+rVV10": {"on_each_member's_sign": {"agree": 7, "disagree": 0}, "on_each_pair's_order": {"agree": 20, "disagree": 1}, "mean_difference": 0.0671, "mean_absolute_difference_as_percent_of_the_mean_size": 1.1, "mean_absolute_difference_in_changes_between_members_as_percent_of_their_mean_size": 13.4}}}, {"quantity": "the wurtzite phase's thickness coupling kt², in %", "methods_and_checks": ["DFT, for one domain at 0 K, from structures that the learned potential PET-MAD proposed. Each functional has its own relaxations. Against measurements, the coupling of stress-free cells in r²SCAN+rVV10 had errors of −4 to +94% (7 values) in AlN and its alloys."], "members": [{"member": "B", "r²SCAN+rVV10": 13.6, "r²SCAN": 12.7, "PBEsol": 16.5, "LDA": 18.6, "HSE06": 14.6}, {"member": "Y", "r²SCAN+rVV10": 21.9, "r²SCAN": 20.5, "PBEsol": 25.4, "LDA": 27.1, "HSE06": 22.6}, {"member": "La", "r²SCAN+rVV10": 16.7, "r²SCAN": 15.9, "PBEsol": 18.9, "LDA": 19.7, "HSE06": 17.1}, {"member": "Lu", "r²SCAN+rVV10": 23.5, "r²SCAN": 21.7, "PBEsol": 27.3, "LDA": 29.9, "HSE06": 23.7}, {"member": "Gd", "r²SCAN+rVV10": 20.1, "r²SCAN": 18.8, "PBEsol": 23.1, "LDA": 24.5, "HSE06": 20.5}, {"member": "In", "r²SCAN+rVV10": 18.6, "r²SCAN": 17.1, "PBEsol": 20.3, "LDA": 22.3, "HSE06": 18.5}, {"member": "Ga", "r²SCAN+rVV10": 19.8, "r²SCAN": 18.1, "PBEsol": 22.1, "LDA": 24.4, "HSE06": 19.9}], "agreement": {"margin": 0.15, "all methods": {"on_each_member's_sign": {"agree": 7, "disagree": 0}, "on_each_pair's_order": {"agree": 20, "disagree": 0, "too_close_to_tell": 1}}, "r²SCAN against r²SCAN+rVV10": {"on_each_member's_sign": {"agree": 7, "disagree": 0}, "on_each_pair's_order": {"agree": 21, "disagree": 0}, "mean_difference": -1.34, "mean_absolute_difference_as_percent_of_the_mean_size": 7.0, "mean_absolute_difference_in_changes_between_members_as_percent_of_their_mean_size": 11.5}, "PBEsol against r²SCAN+rVV10": {"on_each_member's_sign": {"agree": 7, "disagree": 0}, "on_each_pair's_order": {"agree": 21, "disagree": 0}, "mean_difference": 2.77, "mean_absolute_difference_as_percent_of_the_mean_size": 14.5, "mean_absolute_difference_in_changes_between_members_as_percent_of_their_mean_size": 23.1}, "LDA against r²SCAN+rVV10": {"on_each_member's_sign": {"agree": 7, "disagree": 0}, "on_each_pair's_order": {"agree": 20, "disagree": 0, "too_close_to_tell": 1}, "mean_difference": 4.61, "mean_absolute_difference_as_percent_of_the_mean_size": 24.1, "mean_absolute_difference_in_changes_between_members_as_percent_of_their_mean_size": 33.2}, "HSE06 against r²SCAN+rVV10": {"on_each_member's_sign": {"agree": 7, "disagree": 0}, "on_each_pair's_order": {"agree": 21, "disagree": 0}, "mean_difference": 0.386, "mean_absolute_difference_as_percent_of_the_mean_size": 2.2, "mean_absolute_difference_in_changes_between_members_as_percent_of_their_mean_size": 11.3}}}, {"quantity": "the wurtzite phase's C33, in GPa", "methods_and_checks": ["DFT, for one domain at 0 K, from structures that the learned potential PET-MAD proposed. Each functional has its own relaxations. Against measurements, the stiffness of stress-free cells in r²SCAN+rVV10 had errors of −16 to +14% (19 values) in AlN and its alloys."], "members": [{"member": "B", "r²SCAN+rVV10": 196.0, "r²SCAN": 197.0, "PBEsol": 171.0, "LDA": 177.0, "HSE06": 193.0}, {"member": "Y", "r²SCAN+rVV10": 195.0, "r²SCAN": 197.0, "PBEsol": 172.0, "LDA": 176.0, "HSE06": 193.0}, {"member": "La", "r²SCAN+rVV10": 213.0, "r²SCAN": 213.0, "PBEsol": 193.0, "LDA": 203.0, "HSE06": 211.0}, {"member": "Lu", "r²SCAN+rVV10": 189.0, "r²SCAN": 193.0, "PBEsol": 166.0, "LDA": 167.0, "HSE06": 189.0}, {"member": "Gd", "r²SCAN+rVV10": 201.0, "r²SCAN": 203.0, "PBEsol": 179.0, "LDA": 184.0, "HSE06": 200.0}, {"member": "In", "r²SCAN+rVV10": 211.0, "r²SCAN": 214.0, "PBEsol": 192.0, "LDA": 195.0, "HSE06": 212.0}, {"member": "Ga", "r²SCAN+rVV10": 211.0, "r²SCAN": 215.0, "PBEsol": 190.0, "LDA": 192.0, "HSE06": 211.0}], "agreement": {"margin": 1.5, "all methods": {"on_each_member's_sign": {"agree": 7, "disagree": 0}, "on_each_pair's_order": {"agree": 17, "disagree": 1, "too_close_to_tell": 3}}, "r²SCAN against r²SCAN+rVV10": {"on_each_member's_sign": {"agree": 7, "disagree": 0}, "on_each_pair's_order": {"agree": 17, "disagree": 1, "too_close_to_tell": 3}, "mean_difference": 2.29, "mean_absolute_difference_as_percent_of_the_mean_size": 1.1, "mean_absolute_difference_in_changes_between_members_as_percent_of_their_mean_size": 16.0}, "PBEsol against r²SCAN+rVV10": {"on_each_member's_sign": {"agree": 7, "disagree": 0}, "on_each_pair's_order": {"agree": 18, "disagree": 0, "too_close_to_tell": 3}, "mean_difference": -21.9, "mean_absolute_difference_as_percent_of_the_mean_size": 10.8, "mean_absolute_difference_in_changes_between_members_as_percent_of_their_mean_size": 21.8}, "LDA against r²SCAN+rVV10": {"on_each_member's_sign": {"agree": 7, "disagree": 0}, "on_each_pair's_order": {"agree": 19, "disagree": 0, "too_close_to_tell": 2}, "mean_difference": -17.4, "mean_absolute_difference_as_percent_of_the_mean_size": 8.6, "mean_absolute_difference_in_changes_between_members_as_percent_of_their_mean_size": 37.0}, "HSE06 against r²SCAN+rVV10": {"on_each_member's_sign": {"agree": 7, "disagree": 0}, "on_each_pair's_order": {"agree": 17, "disagree": 0, "too_close_to_tell": 4}, "mean_difference": -1.0, "mean_absolute_difference_as_percent_of_the_mean_size": 0.6, "mean_absolute_difference_in_changes_between_members_as_percent_of_their_mean_size": 15.1}}}]}